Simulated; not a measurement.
{"formula": "Rb3Pm2ScTe6", "space_group": "C2/m", "property": "relaxed structure and formation energy", "method": {"name": "r²SCAN+rVV10", "program": "our DFT code"}, "notes": ["A learned potential took the relaxation's first steps, and DFT finished it. No distortion of lower symmetry was looked for, except any that an order of spins or orbitals brings, so the crystal may be unstable against one.", "The hull is built from a list of measured and predicted phases of these elements, in the same method. Most of those were relaxed by a learned potential and then loosely by DFT, which in a few left the potential's cell as it was.", "The density takes Pm's mass number as 145.", "A label such as Rb1 counts that element's sites, in the structure's order.", "The formation energy is relative to bcc Rb, double hcp Pm, hcp Sc (ferromagnetic in r²SCAN+rVV10, unlike the real metal; the moments lower that metal by about 40 meV per Sc atom) and trigonal Te.", "Our list of phases has no other structure of this formula, so none was compared.", "Pm is calculated as trivalent, with its 4f electrons held in the core, so their moment and levels are left out. Its PAW file is pslibrary's, regenerated with an added f projector that was set by agreement with VASP.", "Holding 4f in the core leaves false steps in formation energy from one lanthanide to the next. The energy above the hull mostly cancels these steps. A frozen 4f shell overstates the lanthanides' contraction. In our r²SCAN tests against measured cells, insulators' volumes were typically 2% too large with Pr or Nd and 1 to 2% too small with Dy to Tm, against 0.5% too large with Y, La or Lu.", "Promethium has no stable isotope, so this crystal is radioactive.", "The gap in r²SCAN+rVV10 is typically 20 to 30% too narrow, by our tests."], "values": {"formation_energy_eV_per_atom": -1.594, "energy_above_hull_meV_per_atom": 11, "band_gap_eV": 1.39, "gap_is_direct": false, "least_direct_gap_eV": 1.98, "density_g_per_cm3": 5.1, "volume_Å3_per_atom": 36.82, "magnetic_order_without_4f_moments": "none", "dimensions_of_bonding": 3, "is_polar": false, "nearest_neighbours_Å": {"Sc–Te": 2.99, "Pm–Te": 3.15, "Rb–Te": 3.58}, "neighbours": {"Rb1": "6 Te (4 at 3.58 and 2 at 3.70 Å) [RbTe₆ octahedron, angles 73 to 107°]", "Rb2": "6 Te (2 at 3.58, 2 at 3.61 and 2 at 3.66 Å) [RbTe₆ octahedron, angles 73 to 105°]", "Pm": "6 Te (2 at 3.15 and 4 at 3.16 Å) [PmTe₆ octahedron, angles 83 to 94°]", "Sc": "6 Te (4 at 2.99 and 2 at 3.00 Å) [ScTe₆ octahedron]", "Te1": "1 Sc at 3.00 Å, 2 Pm at 3.16 Å and 3 Rb (2 at 3.61 and 1 at 3.70 Å)", "Te2": "1 Sc at 2.99 Å, 2 Pm at 3.15 and 3.16 Å and 3 Rb (2 at 3.58 and 1 at 3.66 Å)"}, "lowest_mixture_of_other_formulas": [{"formula": "RbPmTe2", "space_group": "R-3m", "share_of_atoms": 0.667, "formation_energy_eV_per_atom": -1.67, "structure_is_by_analogy": true}, {"formula": "RbScTe2", "space_group": "R-3m", "share_of_atoms": 0.333, "formation_energy_eV_per_atom": -1.474, "structure_is_by_analogy": true}], "energy_above_that_mixture_meV_per_atom": 11}, "structure": {"cell": {"a": 7.781, "b": 13.477, "c": 8.82, "beta": 107.14}, "sites": [["Rb", "2a", 0, 0, 0], ["Rb", "4g", 0, 0.3276, 0], ["Pm", "4h", 0, 0.1659, 0.5], ["Sc", "2d", 0, 0.5, 0.5], ["Te", "4i", 0.2512, 0, 0.7031], ["Te", "8j", 0.2251, 0.3415, 0.7006]], "relaxed_in": "r²SCAN+rVV10", "before_relaxation": {"source": "a calculated one from the Alexandria database", "space_group": "C2/m", "cell": {"a": 7.852, "b": 13.605, "c": 8.936, "beta": 107.08}, "sites": [["Rb", "2a", 0, 0, 0], ["Rb", "4g", 0, 0.3285, 0], ["Pm", "4h", 0, 0.166, 0.5], ["Sc", "2d", 0, 0.5, 0.5], ["Te", "4i", 0.2503, 0, 0.6998], ["Te", "8j", 0.2243, 0.3415, 0.698]]}}, "notes_on_the_results": {"notes": ["Through its 6 Te, Pm shares edges with 3 Pm and 3 Sc. Through its 6 Te, Sc shares edges with 6 Pm. That count leaves out Rb.", "No moments survive from a start with parallel spins.", "The band gap is indirect, from Γ to the zone-boundary point k = (0, 1, 0). The least direct gap lies at a point near k = (0, 0.89, 0). The calculation leaves out spin–orbit coupling, which may narrow its gap. In our tests on 257 tellurides, it took 0.2 eV off the gap in the median, and up to 0.6. Here k is in the reciprocal axes of the conventional cell.", "A further run with spin–orbit coupling gave no result, since in it the electrons did not reach self-consistency."], "on_the_method": {"known_error": "On compounds with a large volume per atom in our tests, it missed measured formation enthalpies by 0.06 eV per atom and volumes by 1.7% on average. Its competing phases and elements may have used any of our builds. Put on one zero, their energies agreed within 0.13 meV per atom in nine of ten, but about one magnetic run in fifty ended in another state."}}, "run_times": {"relaxation_and_ground_state": ["The learned potential PET-OMat, first guess at the structure, which DFT may not use (12 atoms): 8 s on 4 vCPUs (Intel Xeon).", "Our DFT code, r²SCAN+rVV10 single point (12 atoms, 3×3×3 k-mesh, spin-polarised): 45 s on 4 vCPUs (Intel Xeon).", "Our DFT code, r²SCAN+rVV10 relaxation, 2 runs (12 atoms): 16 s (100 k-points, 2 steps) and 28 s (3×3×3 k-mesh, 6 steps) on 16 vCPUs (Intel Xeon).", "Our DFT code, r²SCAN+rVV10 single point with band energies, 3 runs (12 atoms, 3×3×3 k-mesh): from 11 s (bands at 24 k-points) to 15 s (bands at 43 k-points) on 16 vCPUs (Intel Xeon), summing to 38 s.", "Our DFT code, r²SCAN+rVV10 single point with band energies (12 atoms, 3×3×3 k-mesh, bands at 9 k-points): 30 s on 4 vCPUs (Intel Xeon)."]}}